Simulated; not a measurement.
{"formula": "La2Pd4Si3P", "space_group": "P4mm", "property": "relaxed structure and formation energy", "method": {"name": "r²SCAN", "program": "dft", "known_error": "On alloys and other crystals with few anions or none in our tests, it missed measured formation enthalpies by 0.05 eV per atom and volumes by 1.5% on average. Its competing phases and elements may have used any of our builds. Put on one zero, their energies agreed within 0.13 meV per atom in nine of ten, but about one magnetic run in fifty ended in another state."}, "notes": ["A learned potential took the relaxation's first steps, and DFT finished it. No distortion of lower symmetry was looked for, except any that an order of spins or orbitals brings, so the crystal may be unstable against one.", "The hull is built from a list of measured and predicted phases of these elements, in the same method. Most of those were relaxed by a learned potential and then loosely by DFT, which in a few left the potential's cell as it was.", "In our tests the cohesive energies of 22 transition metals missed by 0.4 eV per atom on average, and a compound carries its elements' errors in proportion.", "The states at the Fermi level are averaged over about 0.1 eV.", "A label such as La1 counts that element's sites, in the structure's order.", "Our list of phases has no other structure of this formula, so none was compared."], "values": {"formation_energy_eV_per_atom": -1.009, "energy_above_hull_meV_per_atom": 39, "cohesive_energy_eV_per_atom": 5.17, "band_gap_eV": 0.0, "states_at_fermi_level_per_eV_per_atom": 0.43, "unenhanced_sommerfeld_coefficient_mJ_per_K2_per_mol_of_atoms": 1.02, "density_g_per_cm3": 7.5, "volume_Å3_per_atom": 18.12, "magnetic_order": "none", "dimensions_of_bonding": 3, "is_polar": true, "nearest_neighbours_Å": {"Si–P": 2.33, "Si–Si": 2.4, "Pd–Si": 2.46, "La–P": 3.19, "La–Si": 3.23}, "neighbours": {"La1": "4 P at 3.19 Å, 8 Pd (4 at 3.24 and 4 at 3.30 Å) and 4 Si at 3.27 Å", "La2": "8 Si (4 at 3.23 and 4 at 3.25 Å) and 8 Pd (4 at 3.27 and 4 at 3.32 Å)", "Pd1": "2 Si at 2.50 Å, 2 P at 2.54 Å, 4 Pd at 3.01 Å and 4 La (2 at 3.24 and 2 at 3.27 Å)", "Pd2": "4 Si (2 at 2.46 and 2 at 2.50 Å), 4 Pd at 3.01 Å and 4 La (2 at 3.30 and 2 at 3.32 Å)", "Si1 and Si2": "1 Si at 2.40 Å, 4 Pd at 2.50 Å and 4 La at 3.23 to 3.25 Å [1 more La at 3.75 to 3.83 Å]", "Si3": "1 P at 2.33 Å, 4 Pd at 2.46 Å and 4 La at 3.27 Å", "P": "1 Si at 2.33 Å, 4 Pd at 2.54 Å and 4 La at 3.19 Å"}, "lowest_mixture_of_other_formulas": [{"formula": "LaPd2Si2", "space_group": "I4/mmm", "share_of_atoms": 0.5, "formation_energy_eV_per_atom": -0.958, "structure_is_from": "the Materials Project"}, {"formula": "Pd2Si", "space_group": "P-62m", "share_of_atoms": 0.3, "formation_energy_eV_per_atom": -0.683, "structure_is_from": "the Materials Project"}, {"formula": "LaP", "space_group": "Fm-3m", "share_of_atoms": 0.2, "formation_energy_eV_per_atom": -1.823, "structure_is_from": "the Materials Project"}], "energy_above_that_mixture_meV_per_atom": 39}, "structure": {"cell": {"a": 4.262, "c": 9.975}, "sites": [["La", "1a", 0, 0, 0], ["La", "1b", 0.5, 0.5, 0.4932], ["Pd", "2c", 0.5, 0, 0.2447], ["Pd", "2c", 0.5, 0, 0.748], ["Si", "1a", 0, 0, 0.3759], ["Si", "1a", 0, 0, 0.6161], ["Si", "1b", 0.5, 0.5, 0.8718], ["P", "1b", 0.5, 0.5, 0.1057]], "relaxed_in": "r²SCAN", "before_relaxation": {"source": "a calculated one, made by putting other elements into a structure from the Materials Project or the Crystallography Open Database and relaxing it with the learned potential PET-OMat", "space_group": "P4mm", "cell": {"a": 4.262, "c": 10.055}, "sites": [["La", "1a", 0, 0, 0], ["La", "1b", 0.5, 0.5, 0.4904], ["Pd", "2c", 0.5, 0, 0.2442], ["Pd", "2c", 0.5, 0, 0.7461], ["Si", "1a", 0, 0, 0.3754], ["Si", "1a", 0, 0, 0.6132], ["Si", "1b", 0.5, 0.5, 0.872], ["P", "1b", 0.5, 0.5, 0.104]]}}, "notes_on_the_results": {"notes": ["Through its 4 P, La1 shares edges with 4 La, and corners with 4 La (La–P–La 141°). That count leaves out Pd and Si.", "The formation energy is relative to double hcp La, fcc Pd (ferromagnetic in r²SCAN, unlike the real metal; the moments lower that metal by about 10 meV per Pd atom), diamond Si and black P (measured enthalpies usually start from red P or else from white P, which lies higher).", "No lower state came from starting with parallel or opposed spins."]}, "run_times": {"relaxation_and_ground_state": ["The learned potential PET-MAD, first guess at the structure, which DFT may not use (10 atoms): 15 s on 4 vCPUs (AMD EPYC).", "r²SCAN single point, 11 runs (10 atoms): from 10 s (192 k-points, light settings) to 32 s (192 k-points, spin-polarised, light settings) on 4 vCPUs (AMD EPYC), summing to 4.0 min.", "r²SCAN relaxation (10 atoms, 200 k-points, 5 steps): 29 s on 4 vCPUs (AMD EPYC).", "r²SCAN single point with band energies (10 atoms, 256 k-points, bands at 126 k-points): 11 s on 16 vCPUs (AMD EPYC).", "Together these used 22 vCPU-minutes."]}}